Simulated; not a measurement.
{"formula": "VO2", "space_group": "P2_1/c", "property": "surface energy and work function", "of": {"face": "(0 0 1)", "termination": "2 O, with V at 0.63 Å beneath it as cut"}, "method": {"name": "r²SCAN on a slab", "program": "dft", "known_error": "In our r²SCAN tests on four faces of Fe and Ni, work functions were 0.25 to 1.0 eV too low, and Fe's mean surface energy matched measurement; other magnets' are untested."}, "notes": ["The slab was started in the crystal's magnetic order, and no other was tried at the face.", "The surface stress is rough: in our test on one face of a metal, it went from 0.8 to 1.9 N/m with the mesh and the thickness.", "The moments are sizes, for each element's outermost atoms, however deep those lie. Each is within a sphere whose radius is about 0.4 of its atom's shortest bond, so a change in that bond at the face changes the value by that alone.", "The cut breaks 16.5 V–O (1.87 to 1.96 Å) bonds per nm², for the two new faces together.", "The slab's atoms weren't shaken in DFT, so any distortion that orders the orbitals at the face may have been missed. In our tests with a U on six faces whose ions have a choice of orbitals, shaking lowered two surface energies, by 12 and 23%.", "The slab is bare and stoichiometric. A learned potential (PET-OMat) chose its cut and starting positions, from which r²SCAN relaxed it. A reconstruction may have been missed, and no other thickness was tried.", "The remaining notes are on the crystal's structure and ground state.", "A real form can lie above another if it is made at high pressure or temperature. DFT can also misrank two forms, as r²SCAN puts rutile above anatase, and hcp Co above bcc.", "Without a U, r²SCAN can turn an insulating oxide or halide with moments into a metal.", "r²SCAN can give a metal moments that are too large, or that the real one lacks, and can choose the wrong order."], "caution": "Some of these results are doubtful; see the notes after them.", "structure": {"cell": {"a": 5.345, "b": 4.539, "c": 5.346, "beta": 115.87}, "sites": [["V", "4e", 0.2471, 0.0079, 0.2304], ["O", "4e", 0.1027, 0.7031, 0.3972], ["O", "4e", 0.3999, 0.196, 0.5975]], "relaxed_in": "r²SCAN", "starting_structure": "a measured one from the Crystallography Open Database", "slab": {"atoms": 72, "thickness_A": 14.4, "surface_cell": {"a": 4.54, "b": 10.69, "gamma": 90.0}}}, "values": {"surface_energy_J_per_m2": 0.94, "work_function_eV": 5.18, "tensile_surface_stress_averaged_over_directions_N_per_m": -0.6, "outer_atoms_move_out_from_slab_middle_A": {"O": 0.03}, "moment_within_spheres_of_topmost_atoms_μB": {"V": 0.39}, "their_moment_within_spheres_in_the_crystal_μB": {"V": 0.86}}, "measured": ["Measured on VO2 (P21/c): work function 4.81 eV."], "ground_state": {"method": "r²SCAN", "program": "dft", "energy_above_hull_meV_per_atom": 15, "magnetic_order": "ferromagnetic"}, "notes_on_the_results": {"notes": ["In r²SCAN+U (U = 1 eV on V) the crystal has a gap of 0.51 eV. Here it's relaxed and cut without the U, since our slabs can't be started from the orbitals that it fills with one. The slab's d or f electrons may still have settled in other orbitals than the crystal's, which isn't checked directly.", "The remaining notes are on the crystal's structure and ground state.", "The crystal lies 15 meV per atom above another structure of this formula, a measured one (COD 1530870) in space group C2/m."]}, "run_times": {"this_property": ["The learned potential PET-OMat, first guess at the structure, which DFT may not use (12 atoms): 13 s on 4 vCPUs (AMD EPYC).", "The learned potential PET-OMat, screening and relaxations of candidate slabs, 4 runs: from 1.8 min (at most 96 atoms, 1 face) to 6.5 min (at most 96 atoms, 12 faces) on 16 vCPUs (AMD EPYC), summing to 14 min.", "r²SCAN relaxation in a fixed cell, 3 runs (spin-polarised, cell with vacuum): from 40 min (36 atoms, 49 k-points, 13 steps) to 92 min (72 atoms, 32 k-points, 13 steps) on 16 vCPUs, summing to 2.9 h.", "r²SCAN single point, 6 runs (spin-polarised): from 2.0 min (12 atoms, 1,815 k-points) to 42 min (72 atoms, 72 k-points, cell with vacuum) on 16 vCPUs, summing to 73 min.", "Together these used 70 vCPU-hours.", "These runs were for 3 cuts of its faces together."]}}